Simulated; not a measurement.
{"material": "amorphous SiO₂/largely crystalline HfO₂ with an oxide layer of 75% B and 25% Pm", "family": "dipole layers between amorphous silica and largely crystalline hafnia", "design": {"dopant": "B", "codopant": "Pm", "share": 25}, "added_cations_1e14_per_cm2": {"B": 5.44, "Pm": 1.81}, "method": "Learned potentials made this structure. NEP89 quenched the two films, and PET-MAD relaxed them, and then, with every mass set to 25 u, melted the middle of the stack at 5000 K, held it at 3200 K for 4.5 ps, cooled it to 1400 K in 9 ps and then to 100 K, and relaxed it. r²SCAN in our DFT code at 500 eV (PAW, Γ point, dipole correction) then relaxed it for up to 12 steps, towards 0.12 eV/Å. Atoms tagged 0 stayed where the potentials put them, and those tagged 2 moved as one body. The undoped stacks' and crystalline oxides' values were calculated beforehand in our DFT code, with the same PAW files. A threshold shift is the vacuum step of a blank, which is the same stack with a layer of HfO₂, less this stack's. The learned potential is poor for open 4f shells, so it melted La in place of Pm, and only the DFT relaxation tells the two apart. There Pm is trivalent, with its 4f electrons held in the core, so their levels are left out of the gap.", "check_against_measurements": "This method missed its check: for six elements, differences between mean shifts were 0.32 V off, where 0.25 was allowed and predicting no change gives 0.44. That supports a large change's direction, and not its size. The other quantities are unchecked. No measured shift was compared for B. No measured shift was compared for Pm.", "limits": "There is no silicon channel, gate metal or fixed charge, and the layer was put at the interface by hand. The potentials have no explicit long-range electrostatics. PET-MAD's energies favour large dipoles more than r²SCAN's do, so it probably exaggerates differences between layers. The slab's free faces can set its gap. The melt's height is fixed by an assumed volume for each oxide, which the added thickness mostly repeats.", "note": "This is one small glass. Its step scatters from glass to glass by 0.6 to 1.2 V, depending on the layer, so only the mean of many is a prediction. A state's shares are as our DFT code divides it among the atoms, and another division would give other shares.", "caution": "Some of these results are doubtful; see the notes after them.", "zero_of_the_shifts": "The blank only adds HfO₂ to HfO₂, which should shift nothing, yet its vacuum step lies 0.26 ± 0.05 V from that of the stack with no layer, for an unknown cause. So the zero of these shifts is unsure by about that much, and those from the blank were mostly more negative than the measured ones.", "threshold_shift_of_all_cells_V": {"mean": -0.311, "standard_error": 0.077, "cells": 128, "mean_from_the_stack_with_no_layer": -0.047}, "r2SCAN": {"vacuum_step_hafnia_less_silica_eV": -1.947, "slab_gap_eV": 3.866, "highest_filled_state_shares": {"Si": 0.01, "O": 0.95, "Hf": 0.01, "B": 0.03, "Pm": 0.01}, "lowest_empty_state_shares": {"Si": 0.0, "O": 0.4, "Hf": 0.6, "B": 0.0, "Pm": 0.0}, "threshold_shift_V": 0.467, "largest_force_left_eV_per_angstrom": 0.09, "dopants": {"B": {"effective_coordination_number": 3.13, "oxygen_bond_angstrom": 1.393, "share_of_its_oxygens_on_Si": 0.53, "share_of_its_oxygens_on_Hf": 0.42}, "Pm": {"effective_coordination_number": 5.19, "oxygen_bond_angstrom": 2.3, "share_of_its_oxygens_on_Si": 0.5, "share_of_its_oxygens_on_Hf": 0.42}}, "Si_O_Si_bridges": 41, "oxygens_on_one_Si": 14, "O_O_bonds": 0}, "structure_from_the_learned_potentials": {"cell_angstrom": [10.5, 10.5, 28.0], "elements": "Si O Si O O O O O O Si O O Si O O O Si O O O Si O O O Si O O O O O Si O Si Si Si Si Si Si O O O O O Si Si O O O Si O O Si O Si Si O O Si O Si O O O O Si O O O O O Si O O Hf O O O O O O O O Hf Hf O Hf O O Hf O O O O O O O O O Hf Hf Hf Hf Hf Hf Hf O Hf O O O O O Hf Hf Hf Hf O O O Hf O O O Hf O O O Hf O O O O O Hf Hf O O O O Hf O Hf O O O O O B O O B O O B Pm B Pm B B O O O O O", "tags": "00101001100001000111111100000101000011100011011011010110011001000110111021122122111211212121211222121211122111121121221122221122221212211212122111111111111111111111", "positions_angstrom": [[4.132, 8.754, 5.721], [2.688, 8.373, 5.019], [10.247, 0.708, 13.804], [7.721, 10.191, 6.082], [7.439, 9.754, 11.07], [3.812, 10.216, 6.329], [1.936, 1.716, 5.839], [4.894, 1.508, 9.829], [10.398, 9.874, 16.777], [5.612, 3.394, 6.433], [0.353, 2.418, 7.929], [10.269, 0.332, 6.435], [8.254, 7.881, 8.256], [9.628, 2.814, 10.159], [8.756, 3.938, 7.691], [3.432, 5.638, 8.139], [9.342, 2.672, 8.523], [2.454, 2.386, 10.516], [0.417, 6.026, 12.399], [8.457, 3.986, 12.214], [3.95, 9.599, 13.457], [6.892, 3.359, 10.317], [0.389, 3.696, 12.619], [1.389, 6.322, 9.764], [0.407, 1.832, 6.391], [3.043, 1.366, 8.109], [9.001, 9.326, 8.239], [4.945, 4.82, 6.01], [0.233, 7.231, 5.34], [0.703, 1.641, 14.611], [9.237, 6.753, 5.779], [3.563, 7.864, 9.559], [8.638, 3.799, 6.064], [2.546, 6.866, 8.764], [3.883, 5.871, 6.584], [1.753, 7.31, 5.866], [1.638, 6.302, 11.377], [6.876, 3.751, 11.922], [2.806, 10.257, 10.239], [9.83, 2.774, 5.564], [2.514, 5.866, 5.689], [5.71, 3.415, 8.037], [3.192, 0.498, 13.246], [3.204, 3.544, 11.432], [7.04, 8.724, 5.863], [6.322, 2.474, 12.693], [2.616, 5.044, 11.662], [8.46, 1.379, 8.045], [5.487, 3.027, 9.594], [9.448, 1.545, 12.569], [4.424, 7.41, 6.609], [8.045, 8.286, 11.186], [5.634, 8.903, 5.059], [6.524, 6.392, 13.309], [9.662, 3.003, 11.789], [9.16, 6.843, 7.402], [8.917, 5.226, 5.351], [3.268, 1.222, 9.698], [8.02, 7.437, 9.784], [3.354, 1.25, 6.54], [6.888, 8.104, 7.385], [9.603, 8.406, 11.682], [7.098, 3.296, 5.768], [4.581, 2.198, 6.029], [8.854, 0.055, 7.195], [2.148, 7.841, 11.67], [3.413, 2.877, 12.884], [1.863, 7.658, 7.486], [7.209, 7.507, 12.354], [5.379, 9.945, 14.187], [3.211, 8.798, 10.837], [8.114, 7.74, 5.116], [9.096, 1.584, 22.927], [6.809, 1.73, 17.425], [7.982, 5.094, 19.39], [6.287, 1.581, 22.977], [9.097, 5.086, 22.924], [7.984, 8.596, 19.161], [1.357, 3.332, 21.165], [3.852, 8.582, 22.928], [5.564, 9.526, 16.51], [2.752, 5.163, 19.39], [1.449, 8.535, 17.594], [10.391, 10.33, 22.553], [2.749, 6.953, 17.29], [6.657, 4.974, 17.842], [3.847, 1.588, 22.923], [8.038, 1.548, 19.313], [7.724, 1.583, 21.454], [6.32, 1.083, 15.563], [3.888, 6.832, 20.968], [0.268, 5.173, 14.63], [9.103, 8.584, 22.927], [5.452, 3.346, 17.468], [5.222, 8.569, 18.936], [3.844, 5.086, 22.928], [6.286, 5.082, 22.978], [3.882, 3.339, 20.968], [9.194, 6.862, 15.334], [5.141, 6.833, 22.554], [1.827, 5.522, 16.159], [2.476, 5.084, 21.452], [9.411, 3.263, 18.91], [9.491, 6.652, 18.845], [6.78, 8.298, 17.524], [6.607, 3.333, 21.164], [10.394, 6.833, 22.549], [2.71, 10.077, 17.289], [3.086, 6.062, 14.774], [5.498, 0.944, 18.597], [2.67, 8.513, 19.335], [9.133, 3.332, 20.97], [4.089, 6.816, 18.867], [3.794, 3.545, 18.798], [7.724, 5.083, 21.453], [3.999, 10.257, 18.865], [9.136, 10.331, 20.97], [1.038, 5.083, 22.975], [5.612, 6.65, 17.307], [9.411, 10.39, 18.807], [1.037, 1.582, 22.981], [6.293, 8.584, 22.979], [6.61, 10.332, 21.161], [5.136, 3.333, 22.551], [8.159, 6.495, 17.294], [2.522, 3.916, 17.106], [6.612, 6.834, 21.167], [5.144, 10.331, 22.552], [1.36, 10.333, 21.165], [3.887, 10.33, 20.97], [0.008, 1.617, 18.54], [9.137, 6.834, 20.967], [3.47, 1.955, 15.093], [2.479, 8.584, 21.454], [2.473, 1.583, 21.454], [2.946, 1.677, 19.21], [5.231, 5.09, 19.243], [1.363, 6.835, 21.159], [0.02, 8.505, 19.002], [10.387, 3.332, 22.554], [10.464, 4.94, 18.643], [7.729, 8.583, 21.455], [1.044, 8.581, 22.976], [0.267, 6.896, 16.773], [8.226, 0.145, 17.162], [8.364, 8.639, 16.012], [0.355, 9.918, 13.029], [0.354, 4.939, 13.246], [9.995, 7.952, 13.979], [3.277, 8.385, 14.313], [9.049, 9.943, 16.093], [7.568, 6.059, 14.513], [4.358, 9.083, 11.956], [3.847, 7.105, 14.35], [1.768, 1.624, 16.557], [3.361, 1.812, 13.781], [7.134, 0.484, 12.887], [5.714, 10.38, 15.484], [10.175, 8.727, 12.88], [9.021, 0.142, 14.784], [8.079, 3.402, 17.373], [5.145, 6.963, 13.947], [6.151, 5.112, 12.4], [4.471, 3.933, 10.476]]}, "structure_after_r2SCAN": {"cell_angstrom": [10.5, 10.5, 28.0], "elements": "Si O Si O O O O O O Si O O Si O O O Si O O O Si O O O Si O O O O O Si O Si Si Si Si Si Si O O O O O Si Si O O O Si O O Si O Si Si O O Si O Si O O O O Si O O O O O Si O O Hf O O O O O O O O Hf Hf O Hf O O Hf O O O O O O O O O Hf Hf Hf Hf Hf Hf Hf O Hf O O O O O Hf Hf Hf Hf O O O Hf O O O Hf O O O Hf O O O O O Hf Hf O O O O Hf O Hf O O O O O B O O B O O B Pm B Pm B B O O O O O", "tags": "00101001100001000111111100000101000011100011011011010110011001000110111021122122111211212121211222121211122111121121221122221122221212211212122111111111111111111111", "positions_angstrom": [[4.132, 8.754, 5.721], [2.688, 8.373, 5.019], [10.482, 0.838, 13.506], [7.721, 10.191, 6.082], [7.388, 9.764, 11.155], [3.812, 10.216, 6.329], [1.936, 1.716, 5.839], [4.909, 1.546, 9.837], [10.536, 10.008, 16.36], [5.612, 3.394, 6.433], [0.353, 2.418, 7.929], [10.269, 0.332, 6.435], [8.254, 7.881, 8.256], [9.642, 2.928, 10.1], [8.756, 3.938, 7.691], [3.432, 5.638, 8.139], [9.342, 2.672, 8.523], [2.483, 2.412, 10.526], [0.353, 6.062, 12.261], [8.491, 4.069, 12.177], [4.123, 9.65, 13.305], [6.919, 3.428, 10.267], [0.439, 3.756, 12.529], [1.367, 6.334, 9.73], [0.407, 1.832, 6.391], [3.043, 1.366, 8.109], [9.001, 9.326, 8.239], [4.945, 4.82, 6.01], [0.233, 7.231, 5.34], [0.96, 1.745, 14.314], [9.237, 6.753, 5.779], [3.574, 7.856, 9.532], [8.638, 3.799, 6.064], [2.546, 6.866, 8.764], [3.883, 5.871, 6.584], [1.753, 7.31, 5.866], [1.637, 6.34, 11.327], [6.909, 3.816, 11.865], [2.837, 10.271, 10.218], [9.83, 2.774, 5.564], [2.514, 5.866, 5.689], [5.71, 3.415, 8.037], [3.428, 0.566, 12.976], [3.234, 3.597, 11.405], [7.04, 8.724, 5.863], [6.363, 2.532, 12.609], [2.614, 5.089, 11.635], [8.46, 1.379, 8.045], [5.5, 3.061, 9.587], [9.54, 1.632, 12.369], [4.424, 7.41, 6.609], [8.09, 8.34, 11.172], [5.634, 8.903, 5.059], [6.584, 6.416, 13.288], [9.699, 3.122, 11.695], [9.16, 6.843, 7.402], [8.917, 5.226, 5.351], [3.29, 1.245, 9.696], [7.991, 7.469, 9.79], [3.354, 1.25, 6.54], [6.888, 8.104, 7.385], [9.692, 8.565, 11.466], [7.098, 3.296, 5.768], [4.581, 2.198, 6.029], [8.854, 0.055, 7.195], [2.142, 7.876, 11.629], [3.501, 2.976, 12.873], [1.863, 7.658, 7.486], [7.458, 7.488, 12.432], [5.56, 10.011, 14.032], [3.231, 8.806, 10.788], [8.114, 7.74, 5.116], [9.464, 1.772, 22.379], [7.057, 1.998, 17.002], [8.381, 5.26, 18.819], [6.655, 1.77, 22.429], [9.465, 5.274, 22.377], [8.344, 8.771, 18.679], [1.725, 3.521, 20.618], [4.22, 8.771, 22.38], [5.616, 10.055, 16.435], [3.158, 5.297, 18.848], [1.732, 8.738, 17.118], [10.759, 10.519, 22.006], [2.916, 7.073, 16.919], [6.967, 5.241, 17.198], [4.215, 1.777, 22.375], [8.332, 1.772, 18.781], [8.093, 1.772, 20.906], [6.601, 1.28, 15.149], [4.256, 7.02, 20.42], [0.27, 5.252, 14.494], [9.471, 8.773, 22.38], [5.778, 3.644, 16.77], [5.58, 8.803, 18.575], [4.212, 5.274, 22.381], [6.654, 5.27, 22.43], [4.25, 3.528, 20.42], [9.351, 7.007, 14.953], [5.509, 7.021, 22.006], [1.873, 5.582, 16.018], [2.844, 5.272, 20.904], [9.704, 3.504, 18.346], [9.825, 6.89, 18.32], [7.034, 8.602, 17.137], [6.975, 3.522, 20.616], [10.762, 7.021, 22.002], [2.904, 10.313, 16.834], [3.014, 6.172, 14.5], [5.603, 1.604, 18.269], [3.048, 8.745, 18.793], [9.501, 3.52, 20.422], [4.405, 6.983, 18.36], [4.223, 3.608, 18.243], [8.092, 5.272, 20.906], [4.358, 10.491, 18.282], [9.504, 10.52, 20.422], [1.406, 5.272, 22.427], [5.866, 6.974, 16.814], [9.716, 10.59, 18.299], [1.405, 1.77, 22.433], [6.662, 8.773, 22.432], [6.979, 10.52, 20.614], [5.505, 3.522, 22.004], [8.412, 6.807, 16.896], [2.793, 3.943, 16.675], [6.98, 7.023, 20.619], [5.512, 10.52, 22.004], [1.728, 10.522, 20.618], [4.255, 10.518, 20.423], [0.272, 1.83, 17.98], [9.505, 7.023, 20.42], [3.862, 1.78, 14.939], [2.848, 8.772, 20.906], [2.841, 1.772, 20.907], [3.146, 1.835, 18.697], [5.63, 5.274, 18.657], [1.731, 7.023, 20.612], [0.378, 8.727, 18.584], [10.755, 3.52, 22.006], [10.832, 5.118, 17.845], [8.097, 8.772, 20.907], [1.412, 8.77, 22.429], [0.415, 7.195, 16.371], [8.352, 0.246, 16.775], [8.455, 8.829, 15.499], [0.583, 10.081, 12.692], [0.366, 4.995, 13.125], [10.275, 8.135, 13.711], [3.392, 8.512, 14.23], [9.194, 10.079, 15.684], [7.585, 6.034, 14.538], [4.44, 9.0, 11.852], [3.867, 7.179, 14.195], [2.008, 1.791, 16.241], [3.607, 1.815, 13.627], [7.342, 0.644, 12.851], [5.799, 10.7, 15.233], [10.38, 8.893, 12.596], [9.212, 0.315, 14.436], [8.37, 3.585, 16.829], [5.191, 7.017, 13.864], [6.191, 5.183, 12.332], [4.488, 3.991, 10.445]]}, "notes_on_the_results": {"known_limit": "Where our DFT code holds a lanthanide's 4f shell in the core, it uses pslibrary's PAW files with an added f projector. That projector was set by agreement with VASP, so a repeat in VASP isn't wholly independent. "}, "run_times": ["melt and quench of 2 cells with the learned potential PET-MAD, 64 runs (164 atoms): 3,337 to 7,454 s each on 4 vCPUs (AMD EPYC).", "r²SCAN relaxation in our DFT code, 128 runs (164 atoms): 127 to 736 s each on 16 vCPUs (AMD EPYC, Intel Xeon).", "HSE06 single point in our DFT code, 4 runs (164 atoms): 388 to 731 s each on 16 vCPUs (AMD EPYC, Intel Xeon)."]}